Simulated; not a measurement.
{"formula": "CsAgCdO2", "space_group": "Cmme", "property": "electric field gradients and quadrupole couplings", "method": {"name": "r²SCAN", "program": "dft", "known_error": "In our tests on 74 crystals, 83 quadrupole couplings of various elements lay typically 10% from the measured ones, and within 25% four times in five, though small ones can be far off."}, "notes": ["The gradients are for atoms at rest. Vzz is the tensor's principal value of largest size. A coupling is the size of eQVzz/h, for the isotope's tabulated quadrupole moment Q (Stone, IAEA, INDC(NDS)-0833, 2021).", "The remaining notes are on the crystal's structure and ground state.", "r²SCAN puts Cu's and Ag's filled d levels too high, so such a compound's gap is typically 0.8 to 1.5 eV too narrow, and can close."], "caution": "Some of these results are doubtful; see the notes after them.", "values": {"sites": {"Cs": {"Vzz_1e21_V_per_m2": 7.66, "asymmetry": 0.3, "isotope": "133Cs", "quadrupole_coupling_size_MHz": 0.635, "highest_NQR_line_MHz": 0.135}, "Ag": {"Vzz_1e21_V_per_m2": -22.6, "asymmetry": 0.36}, "Cd": {"Vzz_1e21_V_per_m2": -8.37, "asymmetry": 0.93}, "O": {"Vzz_1e21_V_per_m2": 2.84, "asymmetry": 0.31, "Vzz_axis": "towards a neighbouring Ag", "isotope": "17O", "quadrupole_coupling_size_MHz": 1.76, "highest_NQR_line_MHz": 0.518}}}, "structure": {"cell": {"a": 6.18, "b": 13.047, "c": 5.257}, "sites": [["Cs", "4g", 0, 0.25, 0.2557], ["Ag", "4c", 0, 0, 0], ["Cd", "4b", 0.25, 0, 0.5], ["O", "8m", 0, 0.0981, 0.6891]], "relaxed_in": "r²SCAN", "starting_structure": "a calculated one from the Alexandria database"}, "ground_state": {"method": "r²SCAN", "program": "dft", "energy_above_hull_meV_per_atom": 73, "magnetic_order": "none"}, "notes_on_the_results": {"notes": ["By Löwdin's projections, O's p orbital along the axis of Vzz holds 1.64 electrons, and the two across it 1.74 each on average. These counts move charge from anions to cations, so they compare only between sites with like neighbours, and to about 0.03 electron. In our tests an imbalance of under 0.2 electron followed the gradient poorly.", "Where the asymmetry is near 1, Vzz's sign and axis say little."]}, "run_times": {"this_property": ["r²SCAN single point with electric field gradients (10 atoms, 200 k-points): 23 s on 4 vCPUs (Intel Xeon).", "r²SCAN single point (10 atoms, 200 k-points): 30 s on 4 vCPUs (Intel Xeon).", "Together these used 3.5 vCPU-minutes."]}}